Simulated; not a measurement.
{"formula": "Bi2MgHfO6", "space_group": "P2_1/c", "property": "core-level binding energy in X-ray photoemission", "of": {"line": "Bi 4f7/2"}, "method": {"name": "HSE06 without the valence electrons' spin–orbit coupling, with a core electron taken out of one atom in a supercell of 80 atoms, and the valence electrons relaxed (ΔSCF)", "program": "dft", "known_error": "In our tests without moments, this calculation in HSE06 put 15 measured lines of elements past Ti too low by 0.4 to 2.8 eV, so only differences between one element's crystals should be set against measurements."}, "notes": ["The hole leaves the supercell charged. The DFT code adds 0.36 eV for its periodic images, with the electrons' permittivity of 5.5 to 5.8 that it gives in r²SCAN.", "Counted from the valence band's top, an energy tells as much of that top as of the atom's charge, and a spectrum that is counted from the Fermi level would lie higher.", "The energies are the calculation's own, with no measured line to set their scale. In the supercell, the DFT code's search for a lower state of the electrons was off. Satellites, vibrations and surfaces are left out.", "The remaining notes are on the crystal's structure and ground state.", "With spin–orbit coupling a gap in r²SCAN is usually too narrow, so it needn't be nearer the real one than the gap without."], "structure": {"cell": {"a": 5.535, "b": 5.847, "c": 9.692, "beta": 124.5}, "sites": [["Bi", "4e", 0.241, 0.0409, 0.7506], ["Mg", "2a", 0, 0, 0], ["Hf", "2d", 0.5, 0, 0.5], ["O", "4e", 0.1339, 0.1878, 0.4473], ["O", "4e", 0.2653, 0.6951, 0.4455], ["O", "4e", 0.3642, 0.0343, 0.2507]], "relaxed_in": "r²SCAN", "starting_structure": "a calculated one from the Alexandria database"}, "values": {"binding_energy_from_the_valence_band_top_eV": 155.66, "counted_from": "the valence band's top"}, "ground_state": {"method": "r²SCAN", "program": "dft", "energy_above_hull_meV_per_atom": 48, "magnetic_order": "none"}, "notes_on_the_results": {"notes": ["The same calculation in plain r²SCAN gives 157.31 eV. Part of that difference is the core's own, and alike in all of the element's crystals.", "The remaining notes are on the crystal's structure and ground state.", "Without spin–orbit coupling, a wide gap in r²SCAN of an oxide of Bi is typically within about 10% of the measured edge of absorption."]}, "run_times": {"this_property": ["HSE06 single point (20 atoms, 16 k-points): 24 s on 16 vCPUs (Intel Xeon).", "r²SCAN DFPT permittivity and Born charges with their ground state (20 atoms, 36 k-points, further k-points of its own for the field's response): 15 s on 16 vCPUs (AMD EPYC).", "pydefect, image-charge correction: 2 s on 4 vCPUs (AMD EPYC).", "HSE06 ΔSCF core-level binding energy from a ground state and a spin-polarised core-hole run (80 atoms, 4 k-points): 24 min on 32 vCPUs (Intel Xeon).", "r²SCAN single point (20 atoms, 16 k-points): 5 s on 4 vCPUs (AMD EPYC).", "r²SCAN ΔSCF core-level binding energy from a ground state and a spin-polarised core-hole run (80 atoms, 4 k-points): 2.3 min on 16 vCPUs (Intel Xeon).", "Together these used 14 vCPU-hours."]}}